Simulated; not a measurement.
{"formula": "Y2Au4ZnSi3", "space_group": "P-4m2", "property": "Bader charges", "method": {"name": "r²SCAN, with Bader's analysis of the density", "program": "our DFT code", "known_error": "In our tests on over 100 crystals, our DFT code's and VASP's mean charges of an element differed by 0.01 e in the median, and by about 0.3 e at most, in perchlorates, where our DFT code's match a calculation with all the electrons."}, "notes": ["Sites are numbered by element in the order of the structure's list, and are given only where an element's atoms differ by 0.05 e or more.", "A Bader charge is not an oxidation state: in a salt it's usually smaller, and in an alloy it also counts how the atoms share the space.", "Our own script averages the atoms' charges, and gives any maximum of the density on a bond between two like atoms of a non-metal or metalloid to those atoms.", "Electrons between the atoms, as in an electride, count as an atom's unless the density has a maximum there.", "The values leave out spin–orbit coupling."], "values": {"mean_charges_e": {"Y": 1.8, "Au": -1.27, "Zn": 0.4, "Si": 0.37}, "charges_of_unlike_sites_e": {"Au1": -0.97, "Au2": -0.95, "Au3": -1.58}, "mean_basin_volumes_Å3": {"Y": 15.8, "Au": 23.8, "Zn": 13.4, "Si": 15.2}}, "structure": {"cell": {"a": 4.192, "c": 10.57}, "sites": [["Y", "2g", 0, 0.5, 0.2426], ["Au", "1a", 0, 0, 0], ["Au", "1b", 0.5, 0.5, 0], ["Au", "2g", 0, 0.5, 0.6373], ["Zn", "1c", 0.5, 0.5, 0.5], ["Si", "1d", 0, 0, 0.5], ["Si", "2g", 0, 0.5, 0.8626]], "relaxed_in": "r²SCAN", "starting_structure": "a calculated one from the Alexandria database"}, "ground_state": {"method": "r²SCAN", "program": "our DFT code", "energy_above_hull_meV_per_atom": 14, "magnetic_order": "none"}, "run_times": {"this_property": ["Our DFT code, r²SCAN single point with Bader charges (10 atoms, 486 k-points): 47 s on 4 vCPUs (AMD EPYC)."]}}